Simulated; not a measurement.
{"formula": "Mn3RhN", "space_group": "Pm-3m", "property": "orbital make-up of the electronic states", "method": {"name": "r²SCAN, with Löwdin's projections of the states", "program": "our DFT code", "known_error": "In our tests on 61 crystals, our DFT code and VASP agreed within 0.05 eV on a centre and 1 point on a share nine times in ten, but another choice of orbitals often changes a share by 10 to 60% of itself, and typically moves a centre by 0.1 eV, or by 0.3 for an early metal's d and 0.7 for a metal's p."}, "notes": ["Our DFT code projects the states on free atoms' orbitals, made orthogonal by Löwdin's method, and our own script averages over energy, so counts and shares are approximate.", "A shell's centre is the mean energy of the middle 80% of its filled states, over all its element's atoms, and its marks are the means around their 10% and 90% points. Its count includes its share of the bonds, so a formally empty shell has one too.", "What a shell has below the lowest energy that is counted, as in the 2s bands of N, O and F, is left out, so its count can be short.", "Energies are from the Fermi level, and states are counted down to −12 eV. A shell may have gaps between its marks, so its centre is a mean and needn't be a level. Weight in a distant band can pull a mark far out, and the centre too.", "Densities of states are of both spins, and are converged to about 5%, except beside narrow peaks and in dips. Those at the Fermi level are averaged over about 0.1 eV, so beside a steep edge they take in its tail.", "The rest of the states lies in shells that aren't named, such as most elements' outer s, or in no orbital, as between the atoms. Most metals' empty p shells aren't projected on, so their neighbours' counts and shares take in part of that weight.", "The remaining notes are on the crystal's structure and ground state.", "r²SCAN can give a metal moments that are too large, or that the real one lacks, and can choose the wrong order.", "r²SCAN's large moments on Mn made several metals' volumes over 5% too large in our tests."], "caution": "The crystal's structure or ground state is in some doubt; see the notes after the results.", "structure": {"cell": {"a": 3.927}, "sites": [["Mn", "3c", 0, 0.5, 0.5], ["Rh", "1a", 0, 0, 0], ["N", "1b", 0.5, 0.5, 0.5]], "relaxed_in": "r²SCAN", "starting_structure": "a measured one from the Crystallography Open Database"}, "values": {"filled_shells": {"Mn 3d": {"electrons_per_atom": 5.5, "centre_eV": -3.16, "lower_mark_eV": -5.6, "upper_mark_eV": -1.2}, "Rh 4d": {"electrons_per_atom": 8.6, "centre_eV": -2.29, "lower_mark_eV": -4.1, "upper_mark_eV": -0.9}, "N 2p": {"electrons_per_atom": 4.4, "centre_eV": -6.37, "lower_mark_eV": -7.9, "upper_mark_eV": -2.7}}, "states_at_the_fermi_level_per_eV_per_atom": 0.39, "mean_states_per_eV_per_atom_in_ranges_from_the_fermi_level": {"−1.5 to 0 eV": 0.69, "−0.3 to 0 eV": 0.41, "0 to 0.3 eV": 0.41, "0 to 1.5 eV": 0.69}, "shares_at_the_fermi_level_percent": {"Mn 3d": 58, "Rh 4d": 20, "N 2p": 3, "the rest": 19}, "states_at_the_fermi_level_per_eV_per_atom_of_its_element": {"Mn 3d": 0.38, "Rh 4d": 0.38, "N 2p": 0.064}}, "ground_state": {"method": "r²SCAN", "program": "our DFT code", "energy_above_hull_meV_per_atom": 0, "magnetic_order": "antiferromagnetic"}, "notes_on_the_results": {"notes": ["Within 1.5 eV of the Fermi level the density of states, per eV and atom and averaged over about 0.1 eV, is highest (1.59) at the lower end of that range. Within 1.5 eV of the Fermi level it is lowest (0.30) at +0.75 eV.", "The remaining notes are on the crystal's structure and ground state.", "Learned potentials relaxed some other structures of this formula and put them higher, and DFT didn't calculate them, so one may still be lower.", "In its magnetic order, a distortion strains the crystal by up to 1.2% and shifts atoms by up to 0.06 Å, which is averaged out in the structure that is given."]}, "run_times": {"this_property": ["Our DFT code, r²SCAN single point with density of states (10 atoms, 405 k-points, 2,601-point k-mesh for the density of states, spin-polarised): 17 s on 16 vCPUs (AMD EPYC)."]}}